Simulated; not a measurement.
{"step": "Ru(CH2CHCHCH2)(PhEt)* → Ru(cyclo[C(CHCH3)CHCHCHCHCH])(CH2CHCHCH2)* + H*", "covered_by": "O*, 12 in the cell, or 7.5 a nm²", "abbreviations": {"PhEt": "ethylbenzene, C8H10"}, "face": "Ru(0001)", "about": "Part of a network of reactions for the thermal atomic layer deposition of Ru on itself. The slab was cut from the crystal at rev-vdW-DF2's lattice (a = 2.711, c = 4.276 Å), and is 6.4 Å thick, with its lowest 50% of atoms held. In rev-vdW-DF2's tests of this slab with Cl, CO and an adatom, a finer k-mesh than the energies' moved an energy of adsorption by up to 0.01 eV (0.5%), a wider cell (where the site was the same) by 0.01 eV (0.6%), and more held layers by 0.07 eV (3.3%), where the percentages are of those energies' mean size.", "method": "Plane-wave PAW DFT in our DFT code. rev-vdW-DF2 made the structures and vibrations, from starts that learned potentials proposed, and r²SCAN+rVV10, optB88-vdW and RPBE are single points on those structures. optB88-vdW is close kin to rev-vdW-DF2, so their agreement shows little. RPBE has no dispersion, so it binds large fragments too weakly, to the slab and to each other. A star marks what is adsorbed. Energies are electronic, with no zero-point energy unless they say so. PET-MAD ran with D3 dispersion. The slab is Ru100, with its lowest 50 atoms held, in a cell of 1.59 nm² by 25 Å, with a dipole correction. Its k-mesh is 2×2 shifted for structures and 3×3 shifted for energies, which are extrapolated from a Gaussian smearing of 0.2 eV. Each energy had a search for lower electronic states. rev-vdW-DF2's also tested for a magnet, and the other methods have spin only where it found one. In a bond or a structure the slab's atoms are marked (s) and the layer's (l), and z is from the slab's highest atom under the layer alone. Atoms count as bonded within 1.22 times the sum of their covalent radii plus 0.1 Å, and hollows of different stacking aren't told apart. Wavenumbers are with the slab held still, so by the reduced mass the stretch of a bond to one of its atoms is too low, by up to about half where that atom is much the lighter. The layer is held still too, so the stretch of a heavy atom's bond to one of its light atoms can be several times too low. The layer's copies are spectators, and whatever the equation names is added to them. Every structure has that same count, which stay whole on the slab but are arranged anew, and its energy is taken against the layer alone, as its own search arranged it, which needn't be the lowest way. What is added can squeeze the spectators into the rest of a small cell, which can cost more than on a wide face at this coverage. Only a metal atom that is added, bare or in a complex, may bond to spectators, and not if one of its ligands is their like. Any other bond to one counts as another species, and so as another step. Whether such a layer would form, or last at a process's temperature, isn't tested here. Each reactant and product is at its lowest found, in a cell of its own with the whole layer. But Ru(CH2CHCHCH2)(PhEt)* was sought by landing the free molecule, so a lower form may lie behind a barrier. A path may pass through such a form, and the values still count from the given one.", "the_layer_alone_in_rev-vdW-DF2": {"copies_by_their_bonds": {"O to 3 Ru": 12}}, "search": "The learned potential PET-MAD began 18 scans and 40 guesses with the bonds half made, tried tops in 80 further arrangements of the spectators, and refined the lowest. A further search put DFT's top on the clean face among the spectators. DFT tried only the lowest few paths, and a lower one may exist. Moves between sites, of the spectators too, are taken to be faster than the step.", "known_errors": ["Against 15 barriers of small molecules on Ru, Rh, Ir and NiAl, derived from measurements (three are those of functionals that match molecular beams, one of them RPBE), the mean absolute error was 0.41 eV (46% of the mean size) in rev-vdW-DF2, 0.50 (55%) in r²SCAN+rVV10, 0.35 (39%) in optB88-vdW and 0.16 (18%) in RPBE. On average rev-vdW-DF2 put the 7 from the gas 0.56 eV (77%) too low, the 5 splittings on the surface 0.29 eV (31%) too low and the 3 recombinations 0.28 eV (22%) too high. In rev-vdW-DF2, 29 differences between them of over 0.2 eV (0.87 on average) were 58% off, and 86% had the right sign. So rev-vdW-DF2 missed our pass mark (0.2 eV and 25%, with differences under 50% off and 85% right in sign). RPBE met it. Trends between faces are barely tested. No measured case had a halogen, a precursor or a large ligand, or was on Mo or a silicide.", "In all 26 whole reactions that were checked against tabulated enthalpies (of metal halides, carbonyls and RuO₄), all four methods put the way from the gaseous precursor to the film too far uphill, by a mean 1.6 to 1.9 eV a molecule (47% to 57% of the mean size). Their spread doesn't show this error, and how it's shared among the steps is unknown.", "That check is of clean faces. Among spectators only two values were checked, water's binding among O on Ru and CO's barrier to burning among O on Rh (with 0.44 of a layer, against the measured 0.5), and the mean absolute error was 0.18 eV (20% of the mean size) in rev-vdW-DF2, 0.33 (37%) in r²SCAN+rVV10, 0.18 (21%) in optB88-vdW and 0.27 (30%) in RPBE. These are too few for a pass.", "A lower arrangement may exist. A fragment that is no step's reactant has seldom had such a start.", "Of 161 random states and tops on covered faces, a search twice as long from another seed found one lower by over 0.1 eV for 29 (18%), by 1.12 eV at most, and only a higher one for 25. It found one for 1 of the 2 that had none.", "In 14 random cases with no spin in the narrower cells, VASP's r²SCAN+rVV10 gave the saddles' heights over their two ends within 0.008 eV of this program's on average (1.0% of their mean size), and 0.04 eV at worst."], "outcome": "The top is a saddle that was converged on DFT's forces, with a negative curvature along its mode. DFT relaxations from its two sides gave the structures before and after it. Those could stop at 0.05 eV/Å, so either may be a shelf and no true minimum.", "top_above_the_reactants_eV": {"covered": {"rev-vdW-DF2": 0.33, "r²SCAN+rVV10": 0.34, "optB88-vdW": 0.41, "RPBE": 0.51, "range": "0.18 eV, 45% of their mean size (0.08 eV without RPBE)"}, "clean": {"rev-vdW-DF2": 0.6, "r²SCAN+rVV10": 0.56, "optB88-vdW": 0.67, "RPBE": 0.89}}, "top_above_the_free_molecule_eV": {"covered": {"rev-vdW-DF2": -2.1, "r²SCAN+rVV10": -2.51, "optB88-vdW": -2.0, "RPBE": 1.2, "range": "3.71 eV, 190% of their mean size (0.51 eV without RPBE)", "signs": "differ, but only by RPBE's"}, "clean": {"rev-vdW-DF2": -2.93, "r²SCAN+rVV10": -3.45, "optB88-vdW": -2.74, "RPBE": 0.15}}, "rise_of_the_top_from_the_clean_face_eV": {"rev-vdW-DF2": 0.83, "r²SCAN+rVV10": 0.93, "optB88-vdW": 0.74, "RPBE": 1.04, "range": "0.30 eV, 34% of their mean size (0.19 eV without RPBE)", "signs": "agree"}, "entrance": "PET-MAD pressed the molecule through the layer onto the slab and lifted it off in several ways, and DFT relaxed only the highest point of the lowest one or two, with the height of its centre held and springs that keep its bonds from stretching far, which can raise it. A point whose layer then moved by over 0.8 Å is passed over, so the easiest way in may be lower. It lay 2.7 Å from the slab, and at -0.97 eV against the free molecule in rev-vdW-DF2. So no clear barrier over the gas was seen, but the potential may hide one further in.", "rates": {"about": "By transition-state theory, at kT/h over the highest in free energy of the top and the two sides, with no tunnelling, diffusion or count of equivalent paths. Where two fragments meet, a constant is per site, and is to be multiplied by both coverages. The adsorbate's atoms vibrate harmonically on a rigid slab, with imaginary modes and those under 50 cm⁻¹ raised to that, which understates the entropy of what is loosely bound. They leave out the layer's own vibrations and the entropy of its arrangements. The products apart have no energy here, so no rise to them is counted.", "°C": [200, 300, 400], "forward": {"rev-vdW-DF2_zero_point_change_to_the_top_eV": -0.13, "rev-vdW-DF2_prefactor_over_the_top_at_300_°C_per_s": "2.7e+12", "log10_rate_constant_per_s": {"rev-vdW-DF2": [10.2, 10.6, 11.0], "r²SCAN+rVV10": [10.1, 10.6, 10.9], "optB88-vdW": [9.3, 9.9, 10.3], "RPBE": [8.3, 9.1, 9.6], "range": [1.9, 1.5, 1.4], "range_without_RPBE": [0.9, 0.7, 0.7]}}, "from_the_gas": {"about": "Of an ideal gas that is trapped at every collision, and then either leaves or takes this step, on 15 sites a nm². It assumes a free way to where the path begins, which may be a ready hole in the layer, so the real chance may be orders of magnitude lower.", "collisions_per_site_and_s_at_10_Pa": [5000.0, 4500.0, 4200.0], "log10_chance_per_collision_if_the_way_in_is_free": {"rev-vdW-DF2": [0.0, 0.0, 0.0], "r²SCAN+rVV10": [0.0, 0.0, 0.0], "optB88-vdW": [0.0, 0.0, 0.0], "RPBE": [-18.2, -16.1, -14.6], "range": [18.2, 16.1, 14.6], "range_without_RPBE": [0.0, 0.0, 0.0]}}}, "in_rev-vdW-DF2": {"apart": {"Ru(CH2CHCHCH2)(PhEt)*": "Ru to 4 Ru; H to 1 Ru; C to 1 Ru (×5)"}, "along_the_path": {"before": {"eV_against_the_top_on_the_structures_mesh": -0.34, "parting_C16–H18_Å": 1.15, "bonded": "Ru to 4 Ru; H to 1 Ru; C to 1 Ru (×5)"}, "top": {"eV_against_the_top_on_the_structures_mesh": 0.0, "parting_C16–H18_Å": 1.56, "bonded": "Ru to 3 Ru; C to 1 Ru (×6); H to 1 Ru"}, "after": {"eV_against_the_top_on_the_structures_mesh": -0.36, "parting_C16–H18_Å": 2.31, "bonded": "Ru to 4 Ru; C to 1 Ru (×6); H to 3 Ru"}}, "at_the_top": {"bonds_to_the_slab_Å": {"Ru1–Ru(s)": [2.49, 2.76, 3.06], "C16–Ru(s)": [2.32], "H18–Ru(s)": [1.67], "C19–Ru(s)": [2.48], "C20–Ru(s)": [2.16], "C22–Ru(s)": [2.32], "C24–Ru(s)": [2.24], "C28–Ru(s)": [2.18]}, "own_bonds_Å": {"Ru1–C2": 2.15, "Ru1–C5": 2.2, "C2–C5": 1.42, "Ru1–C7": 2.19, "C5–C7": 1.43, "Ru1–C9": 2.16, "C7–C9": 1.42, "C12–C16": 1.52, "C16–C19": 1.48, "C19–C20": 1.46, "C20–C22": 1.46, "C22–C24": 1.44, "Ru1–C26": 2.21, "C24–C26": 1.48, "C19–C28": 1.46, "C26–C28": 1.48}, "bader_charge_e": 0.13, "bader_charges_e": {"Ru1": 0.5, "C2": -0.13, "C5": -0.08, "C7": -0.08, "C9": -0.12, "C12": 0.04, "C16": -0.1, "C19": -0.08, "C20": -0.12, "C22": -0.12, "C24": -0.11, "C26": -0.07, "C28": -0.13}, "work_function_eV": {"the_layer_alone": 6.06, "with_it": 4.69}, "wavenumbers_cm-1": "874i 51 71 105 108 123 129 154 164 187 226 232 251 281 288 299 343 362 375 386 428 434 466 484 504 517 559 574 614 618 704 715 745 795 826 838 859 872 908 911 923 924 938 948 957 964 995 1012 1035 1045 1046 1063 1120 1126 1153 1171 1212 1233 1249 1283 1333 1353 1363 1367 1368 1385 1423 1432 1441 1454 1457 1806 2905 2932 2982 3006 3014 3021 3022 3027 3040 3043 3051 3059 3063 3103 3108", "to_the_nearest_spectators_Å": ["H29–O(l) 2.36", "H13–O(l) 2.47", "H17–O(l) 2.49"], "structure_Å": "Ru1 0.00 0.00 2.12; C2 -0.78 1.51 3.44; H3 -0.33 2.51 3.41; H4 -1.85 1.49 3.20; C5 -0.17 0.52 4.25; H6 0.72 0.76 4.84; C7 -0.51 -0.85 4.06; H8 0.12 -1.62 4.54; C9 -1.49 -1.23 3.10; H10 -2.41 -0.66 2.97; H11 -1.57 -2.29 2.86; C12 4.60 -4.74 3.22; H13 5.62 -4.48 2.90; H14 4.41 -4.27 4.20; H15 4.57 -5.83 3.34; C16 3.53 -4.28 2.24; H17 2.54 -4.65 2.53; H18 3.71 -5.50 1.29; C19 3.46 -2.82 1.97; C20 4.66 -1.99 1.99; H21 5.56 -2.38 2.48; C22 4.48 -0.54 2.01; H23 5.35 0.06 2.31; C24 3.19 0.08 2.12; H25 3.19 1.11 2.50; C26 2.04 -0.77 2.52; H27 1.91 -0.71 3.61; C28 2.16 -2.17 2.05; H29 1.36 -2.84 2.41; Ru(s) 0.97 0.11 -0.17; Ru(s) -0.41 -2.11 -0.05; Ru(s) -1.68 0.10 -0.07; Ru(s) 3.67 -4.52 -0.06; Ru(s) 2.30 -2.20 -0.12; Ru(s) 5.01 -2.17 -0.13; Ru(s) 3.68 0.13 -0.06; O(l) -0.43 -3.70 1.14; O(l) 6.36 -6.09 1.18; O(l) 1.03 -6.12 1.21"}}, "notes": ["In RPBE the reactant lies above the free molecule at this structure, so barriers and rates from that state mean little there."], "doubts": ["Some of these results are doubtful; see the notes after them."], "notes_on_the_results": {"doubts": ["Ru(CH2CHCHCH2)(PhEt)* has a ring that lies on the surface, and holds its Ru by only one carbon, so it's well on the way to splitting.", "In rev-vdW-DF2 1 of 7 starts of Ru(CH2CHCHCH2)(PhEt)* didn't stay as they were. The lowest of those became Ru(CH2CHCHCH2)* + PhEt*, 0.00 eV below the given state, which may be short-lived.", "Ru(CH2CHCHCH2)(PhEt)* on the clean face is 0.16 eV higher in rev-vdW-DF2 in the lowest pose found with no bond past the usual limit."]}, "run_times": ["a search for a fragment's layers with the learned potential PET-MAD (137 atoms): 3,325 s on 16 vCPUs (AMD EPYC).", "anneals by molecular dynamics, and relaxations with a learned potential, and not DFT (112 atoms): 113 s on one shared H100.", "relaxations with a learned potential, and not DFT (112 atoms): 1 s on one shared H100.", "rev-vdW-DF2 relaxation of a slab in our DFT code, 4 runs (112 atoms): 83 to 99 s each on 16 vCPUs (AMD EPYC).", "rev-vdW-DF2 single point on a slab in our DFT code, with a search for lower electronic states, 4 runs (112 to 141 atoms): 46 to 2,015 s each on 16 vCPUs (AMD EPYC, Intel Xeon).", "a search for a fragment's poses with the learned potential PET-MAD (129 atoms): 1,349 s on 16 vCPUs (AMD EPYC).", "a search for a step's saddles with the learned potential PET-MAD, 3 runs (129 to 141 atoms): 845 to 1,483 s each on 16 vCPUs (AMD EPYC, Intel Xeon).", "a search for a fragment's poses among spectators with the learned potential PET-MAD (141 atoms): 1,886 s on 16 vCPUs (Intel Xeon).", "rev-vdW-DF2 search for a saddle and its ends in our DFT code, with the learned potential PET-MAD choosing the steps, 2 runs (141 atoms): 802 to 5,952 s each on 16 vCPUs (AMD EPYC, Intel Xeon).", "r²SCAN+rVV10 single point on a slab in our DFT code, with a search for lower electronic states, 2 runs (112 to 141 atoms): 363 to 1,097 s each on 16 vCPUs (AMD EPYC, Intel Xeon).", "optB88-vdW single point on a slab in our DFT code, with a search for lower electronic states, 2 runs (112 to 141 atoms): 110 to 212 s each on 16 vCPUs (AMD EPYC, Intel Xeon).", "RPBE single point on a slab in our DFT code, with a search for lower electronic states, 2 runs (112 to 141 atoms): 75 to 214 s each on 16 vCPUs (AMD EPYC, Intel Xeon).", "rev-vdW-DF2 force constants of an adsorbate by finite differences in our DFT code, 5 runs (141 atoms): 2,009 to 3,392 s each on 16 vCPUs (AMD EPYC, Intel Xeon)."]}